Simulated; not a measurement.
{"formula": "Sr4Ti5Si4O22", "space_group": "C2/m", "property": "Raman spectrum", "method": {"name": "harmonic modes at Γ, from force constants, Born charges and Raman tensors by perturbation theory in r²SCAN, with Placzek's formula for a powder's areas at 532 nm and 300 K, off resonance", "program": "The DFT code, with our own scripts for the modes, their symmetries and their areas", "known_error": "In our tests on 40 insulators, half of 110 measured Raman lines were met within 1.4%, and nine in ten within 7%; the line of largest area was the one that is measured strongest in 8 of 10 crystals (whose spectra we took from memory), and no efficiency was set against a measured one."}, "notes": ["Strongest means of largest area. Widths aren't calculated, and a narrow line may stand taller.", "Only a few kinds of bond are examined in naming a mode's motion, so it may also stretch others.", "The remaining notes are on the crystal's structure and ground state.", "The gap in r²SCAN is typically 20 to 30% too narrow, by our tests."], "caution": "Some of these results are doubtful; see the notes after them.", "structure": {"cell": {"a": 13.962, "b": 5.631, "c": 11.887, "beta": 114.35}, "sites": [["Sr", "4i", 0.265, 0, 0.233], ["Sr", "4i", 0.4538, 0, 0.7604], ["Ti", "2a", 0, 0, 0], ["Ti", "4h", 0, 0.2574, 0.5], ["Ti", "4i", 0.2265, 0, 0.4995], ["Si", "4i", 0.0943, 0, 0.7701], ["Si", "4i", 0.3427, 0, 0.9534], ["O", "4i", 0.0302, 0, 0.8563], ["O", "4i", 0.0951, 0, 0.5004], ["O", "4i", 0.2215, 0, 0.8449], ["O", "4i", 0.3534, 0, 0.0905], ["O", "4i", 0.4075, 0, 0.5006], ["O", "8j", 0.0635, 0.2348, 0.6819], ["O", "8j", 0.1055, 0.2604, 0.0814], ["O", "8j", 0.2083, 0.2499, 0.3819]], "relaxed_in": "r²SCAN", "starting_structure": "a measured one from the Crystallography Open Database"}, "values": {"lines_allowed_by_symmetry": 51, "strongest_line_cm-1": 268, "strongest_line_percent_of_area": 13, "strongest_line_efficiency_1e-9_per_cm_per_sr": 130, "total_efficiency_1e-9_per_cm_per_sr": 1000, "lines": [{"frequency_cm-1": 77, "symmetry": "Bg", "area_percent_of_strongest": "<1", "kinetic_energy_and_motion": "Sr 83%"}, {"frequency_cm-1": 89, "symmetry": "Bg", "area_percent_of_strongest": 1, "kinetic_energy_and_motion": "Sr 66%, O 21%"}, {"frequency_cm-1": 97, "symmetry": "Ag", "area_percent_of_strongest": 7, "kinetic_energy_and_motion": "Sr 63%, O 20%"}, {"frequency_cm-1": 108, "symmetry": "Ag", "area_percent_of_strongest": 5, "kinetic_energy_and_motion": "Sr 75%"}, {"frequency_cm-1": 136, "symmetry": "Bg", "area_percent_of_strongest": 30, "kinetic_energy_and_motion": "Ti 75%, Sr 17%"}, {"frequency_cm-1": 138, "symmetry": "Ag", "area_percent_of_strongest": 10, "kinetic_energy_and_motion": "O 69%, Sr 16%"}, {"frequency_cm-1": 146, "symmetry": "Ag", "area_percent_of_strongest": 15, "kinetic_energy_and_motion": "Ti 45%, Sr 41%"}, {"frequency_cm-1": 146, "symmetry": "Bg", "area_percent_of_strongest": 4, "kinetic_energy_and_motion": "O 69%"}, {"frequency_cm-1": 153, "symmetry": "Ag", "area_percent_of_strongest": 2, "kinetic_energy_and_motion": "Sr 69%, Ti 24%"}, {"frequency_cm-1": 160, "symmetry": "Bg", "area_percent_of_strongest": 3, "kinetic_energy_and_motion": "O 53%, Si 21%, Ti 17%"}, {"frequency_cm-1": 168, "symmetry": "Ag", "area_percent_of_strongest": 22, "kinetic_energy_and_motion": "Sr 77%, O 21%"}, {"frequency_cm-1": 185, "symmetry": "Ag", "area_percent_of_strongest": 4, "kinetic_energy_and_motion": "O 49%, Sr 42%"}, {"frequency_cm-1": 191, "symmetry": "Bg", "area_percent_of_strongest": 2, "kinetic_energy_and_motion": "O 85%; turns Si₂O₇ groups"}, {"frequency_cm-1": 221, "symmetry": "Bg", "area_percent_of_strongest": 6, "kinetic_energy_and_motion": "O 52%, Ti 41%"}, {"frequency_cm-1": 226, "symmetry": "Ag", "area_percent_of_strongest": 5, "kinetic_energy_and_motion": "O 84%"}, {"frequency_cm-1": 244, "symmetry": "Bg", "area_percent_of_strongest": 14, "kinetic_energy_and_motion": "O 83%"}, {"frequency_cm-1": 245, "symmetry": "Bg", "area_percent_of_strongest": 8, "kinetic_energy_and_motion": "O 87%"}, {"frequency_cm-1": 262, "symmetry": "Ag", "area_percent_of_strongest": 19, "kinetic_energy_and_motion": "O 94%"}, {"frequency_cm-1": 268, "symmetry": "Ag", "area_percent_of_strongest": 100, "kinetic_energy_and_motion": "Ti 88%"}, {"frequency_cm-1": 272, "symmetry": "Ag", "area_percent_of_strongest": 8, "kinetic_energy_and_motion": "O 73%, Si 22%"}, {"frequency_cm-1": 306, "symmetry": "Bg", "area_percent_of_strongest": 19, "kinetic_energy_and_motion": "O 82%; bends Si₂O₇ groups"}, {"frequency_cm-1": 308, "symmetry": "Ag", "area_percent_of_strongest": 12, "kinetic_energy_and_motion": "O 83%"}, {"frequency_cm-1": 336, "symmetry": "Bg", "area_percent_of_strongest": 48, "kinetic_energy_and_motion": "O 97%; bends Si₂O₇ groups"}, {"frequency_cm-1": 347, "symmetry": "Ag", "area_percent_of_strongest": "<1", "kinetic_energy_and_motion": "O 91%; bends Si₂O₇ groups"}, {"frequency_cm-1": 367, "symmetry": "Ag", "area_percent_of_strongest": 4, "kinetic_energy_and_motion": "O 89%; bends Si₂O₇ groups"}, {"frequency_cm-1": 394, "symmetry": "Bg", "area_percent_of_strongest": 3, "kinetic_energy_and_motion": "O 98%; bends Si₂O₇ groups"}, {"frequency_cm-1": 406, "symmetry": "Ag", "area_percent_of_strongest": 2, "kinetic_energy_and_motion": "O 71%, Si 27%"}, {"frequency_cm-1": 438, "symmetry": "Ag", "area_percent_of_strongest": 2, "kinetic_energy_and_motion": "O 75%, Si 22%; bends Si₂O₇ groups"}, {"frequency_cm-1": 439, "symmetry": "Bg", "area_percent_of_strongest": 14, "kinetic_energy_and_motion": "O 95%; stretches Ti–O"}, {"frequency_cm-1": 447, "symmetry": "Bg", "area_percent_of_strongest": 15, "kinetic_energy_and_motion": "O 58%, Ti 42%"}, {"frequency_cm-1": 470, "symmetry": "Ag", "area_percent_of_strongest": 7, "kinetic_energy_and_motion": "O 99%; stretches Ti–O"}, {"frequency_cm-1": 476, "symmetry": "Bg", "area_percent_of_strongest": 45, "kinetic_energy_and_motion": "O 99%; stretches Ti–O"}, {"frequency_cm-1": 486, "symmetry": "Bg", "area_percent_of_strongest": "<1", "kinetic_energy_and_motion": "O 62%, Si 36%; bends Si₂O₇ groups"}, {"frequency_cm-1": 498, "symmetry": "Bg", "area_percent_of_strongest": 7, "kinetic_energy_and_motion": "O 87%; stretches Ti–O"}, {"frequency_cm-1": 505, "symmetry": "Ag", "area_percent_of_strongest": 23, "kinetic_energy_and_motion": "O 83%, Si 16%; bends Si₂O₇ groups"}, {"frequency_cm-1": 510, "symmetry": "Ag", "area_percent_of_strongest": 25, "kinetic_energy_and_motion": "O 69%, Si 17%; bends Si₂O₇ groups"}, {"frequency_cm-1": 531, "symmetry": "Ag", "area_percent_of_strongest": 6, "kinetic_energy_and_motion": "O 63%, Si 19%, Ti 18%; bends Si₂O₇ groups"}, {"frequency_cm-1": 548, "symmetry": "Ag", "area_percent_of_strongest": 20, "kinetic_energy_and_motion": "O 64%, Ti 24%"}, {"frequency_cm-1": 570, "symmetry": "Bg", "area_percent_of_strongest": 5, "kinetic_energy_and_motion": "O 69%, Si 21%; bends Si₂O₇ groups"}, {"frequency_cm-1": 604, "symmetry": "Bg", "area_percent_of_strongest": 19, "kinetic_energy_and_motion": "O 61%, Ti 38%; stretches Ti–O"}, {"frequency_cm-1": 619, "symmetry": "Ag", "area_percent_of_strongest": 51, "kinetic_energy_and_motion": "O 76%, Ti 23%; stretches Ti–O"}, {"frequency_cm-1": 659, "symmetry": "Ag", "area_percent_of_strongest": 70, "kinetic_energy_and_motion": "O 67%, Si 26%"}, {"frequency_cm-1": 664, "symmetry": "Ag", "area_percent_of_strongest": 37, "kinetic_energy_and_motion": "O 53%, Si 38%"}, {"frequency_cm-1": 784, "symmetry": "Bg", "area_percent_of_strongest": 26, "kinetic_energy_and_motion": "O 62%, Si 38%; stretches Si–O antisymmetrically"}, {"frequency_cm-1": 809, "symmetry": "Ag", "area_percent_of_strongest": 7, "kinetic_energy_and_motion": "O 91%; stretches Ti–O"}, {"frequency_cm-1": 824, "symmetry": "Ag", "area_percent_of_strongest": 6, "kinetic_energy_and_motion": "O 82%, Si 17%; stretches Si–O"}, {"frequency_cm-1": 874, "symmetry": "Bg", "area_percent_of_strongest": 2, "kinetic_energy_and_motion": "O 59%, Si 41%; stretches Si–O antisymmetrically"}, {"frequency_cm-1": 950, "symmetry": "Ag", "area_percent_of_strongest": 10, "kinetic_energy_and_motion": "O 81%, Si 19%; stretches Si–O"}, {"frequency_cm-1": 1017, "symmetry": "Ag", "area_percent_of_strongest": 12, "kinetic_energy_and_motion": "O 70%, Si 30%; stretches Si–O"}, {"frequency_cm-1": 1068, "symmetry": "Ag", "area_percent_of_strongest": 24, "kinetic_energy_and_motion": "O 63%, Si 37%; stretches Si–O antisymmetrically"}, {"frequency_cm-1": 1087, "symmetry": "Ag", "area_percent_of_strongest": 5, "kinetic_energy_and_motion": "O 81%, Si 19%; stretches Si–O antisymmetrically"}], "optical_modes_by_where_symmetry_allows_them": {"Raman": "30Ag + 21Bg", "infrared": "20Au + 31Bu"}, "mean_electronic_permittivity": 3.99}, "ground_state": {"method": "r²SCAN", "program": "dft", "energy_above_hull_meV_per_atom": 0, "magnetic_order": "none"}, "notes_on_the_results": {"notes": ["The line at 659 cm⁻¹ is 70% as strong as the strongest, so the calculation's error could make them change places.", "In the vibration at 268 cm⁻¹, with the largest move of an atom taken as 0.1 Å, the first-order changes of length include −0.01 to +0.05 Å for Ti–O (1.84 to 2.02 Å long, and changing most at 1.84) and −0.02 to +0.01 Å for Sr–O (2.47 to 2.88 Å long, and changing most at 2.61).", "For the three strongest lines, the sites with at least 15% of the kinetic energy are: Ti3 (82%) in the Ag line at 268 cm⁻¹; O8 (45%) in the Ag line at 659 cm⁻¹; O5 (40%), Ti2 (23%) and O2 (18%) in the Ag line at 619 cm⁻¹. An element's sites are numbered in the structure's order.", "With a least direct gap of only 2.42 eV in r²SCAN, the Raman strengths are rough, and in our test a gap of 1.2 eV gave ZnO the wrong strongest line. They grow fast as a gap narrows, so any error in the gap shows in them, and a laser of 2.33 eV that is near the real gap, or above it, gives other strengths, by resonance.", "A separate calculation of its harmonic spectrum, by frozen waves, found no imaginary mode at its own wavevectors."]}, "run_times": {"this_property": ["r²SCAN DFPT Γ-point phonons, permittivity and Born charges with their ground state (35 atoms, 50 k-points, further k-points of its own for the field's response): 3.1 min on 16 vCPUs (AMD EPYC).", "r²SCAN DFPT Raman tensors and χ⁽²⁾ with their ground state (35 atoms, 32 k-points, further k-points of its own for the field's response): 3.2 min on 16 vCPUs (AMD EPYC).", "Together these used 1.7 vCPU-hours."]}}